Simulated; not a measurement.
{"compound": "C6H17BClN", "formula": "C6H17BClN", "g_per_mol": 149.5, "smiles": "CC[N+]([BH2-]Cl)(CC)CC", "crystal": "The start is a measured structure (at 150 K, Hima K. Lingam et al., 2012, doi:10.1021/ic302308v; COD 4331379). As it's used here, it's in P2_1 and is made of molecules, with 2 C6H17BClN in a primitive cell.", "method": "Plane-wave PAW DFT in VASP 6.6.1, at 520 eV, without spin–orbit coupling. rev-vdW-DF2 relaxed the crystal, with its cell and in its starting symmetry unless a mode at Γ proved clearly unstable, and the free molecule. r²SCAN-D4, r²SCAN+rVV10 and, in all but the dearest crystals, PBE0-D4 are single points on those structures. The compound is taken to stay this crystal and to evaporate whole: melting, other crystal forms, the loss of a ligand and decomposition weren't calculated, so a value doesn't show that it can be sublimed. Each molecule is in a cube that keeps it over 9 Å from its images, with a dipole correction. The crystal's k-mesh is 3×3×2 for its energies, in a primitive cell of 6.1×7.0×10.6 Å. PBE0's exact exchange is cut off at 7 Å in both phases. No larger or smaller molecule was tried in the vapour. Every method shares rev-vdW-DF2's harmonic vibrations. The crystal has no thermal expansion or disorder, which overstates the entropy of sublimation and the pressure. The gas is ideal, with one conformer and any mirror image. Above its melting point the real pressure is the liquid's, which is lower. The vibrations come from finite differences, of 0.007 Å in the gas and 0.007 Å in the crystal, in a cell of 156 atoms at one k-point, with Phonopy and no dipole–dipole correction. Imaginary modes count as real, and none as under 8 cm⁻¹. By our own approximation, each group that can turn has a weak further spring, so that its entropy tends to a free rotor's and doesn't grow without limit.", "known_errors": ["In a check against measurements, rev-vdW-DF2 met our marks for enthalpies and temperatures, but missed our mark for changes between like compounds. They're mostly halides, carbonyls, cyclopentadienyls and β-diketonates, with no amide or alkoxide. Some vibrations, single points and gases' shapes were redone after its first scores.", "On 69 measured crystals the enthalpy's mean error was 13% in rev-vdW-DF2, 13% in r²SCAN-D4, 19% in r²SCAN+rVV10 and 11% in PBE0-D4, with biases of +8%, +3%, +17% and +3%. Part of that is the measurements', as two of one compound differ by 13% on average, in the 39 that have several. In rev-vdW-DF2 the change between 92 like pairs was off by 14 kJ/mol (81% of its mean size), with the right sign in 40 of the 53 changes of 10 kJ/mol or more.", "On 29, the kelvins at which a measured pressure is reached were off by 8%, 12%, 8% and 12%, in that order of methods, and the pressures by a mean 1.0, 1.6, 1.0 and 1.7 powers of ten. For the 16 metal-organics, hypothetical packings included, log10 of the calculated pressure over the measured one averaged +1.2, +1.9, +0.1 and +2.4, and 9 M(acac)3's entropies of sublimation were 12 to 20% too high, which r²SCAN+rVV10's high enthalpies offset.", "Hypothetical packings were off by 24% in 25 enthalpies and 15% in 6 temperatures, in rev-vdW-DF2. The worst temperature, ZrBr4's, was off by -44%.", "A second DFT program, our DFT code, repeated 44 early crystals' static energies on the same structures. It differed by a mean 1.5% in r²SCAN+rVV10, but was always lower in rev-vdW-DF2: by 4 to 7% for compounds with carbon, and by up to 18% for halides.", "In small crystals, 680 eV (six tested) or finer grids (five) moved the static energies by 0.6% at most. Another 3 Å on the least vacuum and the mesh's least repeat (eleven) moved them by up to 0.3%, or 2% in SbI3. A larger cell for the vibrations moved six crystals' entropies by up to 1.6%, and their lowest optical modes by up to 7%, but in 39 whose first cell had forces of over 0.04 eV/Å it moved the entropy by up to 6%, and in 17 of those a low mode by 10 to 58%. ", "For a random 30 early molecules of over 35 atoms, a longer search of the gas's shapes, from another seed, gained at most 0.6 kJ/mol (0.3% of the static energy). "], "spin": {"net_unpaired_electrons": "0", "about": "No other spin of the crystal's own molecule was calculated."}, "sublimation": [{"change": "C6H17BClN, crystal → C6H17BClN, gas", "static_energy_kJ_per_mol": {"rev-vdW-DF2": 103.3, "r²SCAN-D4": 93.2, "r²SCAN+rVV10": 105.4, "PBE0-D4": 87.7, "range": "17.7 kJ/mol, 18% of their mean size"}, "enthalpy_at_298_K_kJ_per_mol": {"rev-vdW-DF2": 98.2, "r²SCAN-D4": 88.2, "r²SCAN+rVV10": 100.3, "PBE0-D4": 82.6, "range": "17.7 kJ/mol, 19% of their mean size"}, "entropy_at_298_K_and_1_bar_J_per_mol_K": 208, "zero_point_change_kJ_per_mol": -3.8}], "vapour_pressure_over_the_crystal": {"°C": [25, 50, 100, 150], "log10_Pa": {"rev-vdW-DF2": [0.0], "r²SCAN-D4": [0.4, 1.6, 3.5, 4.9], "r²SCAN+rVV10": [-1.7, -0.3, 1.8, 3.4], "PBE0-D4": [1.4, 2.5, 4.3, 5.6]}, "K_at_which_it_is_133_Pa_(1_Torr)": {"rev-vdW-DF2": 374, "r²SCAN-D4": 335, "r²SCAN+rVV10": 382, "PBE0-D4": 314, "range": "68 K, 19% of their mean size"}}, "parts_of_the_first_static_energy_kJ_per_mol": {"parting_the_rigid_molecules_in_rev-vdW-DF2": 105.9, "their_relaxing_in_the_gas_in_rev-vdW-DF2": -2.6, "the_D4_term_of_r²SCAN-D4": 44.1, "the_D4_term_of_PBE0-D4": 73.6}, "in_rev-vdW-DF2": {"mean_bonds_Å": {"measured": {"B–Cl": 1.882, "B–N": 1.622}, "relaxed_crystal": {"B–Cl": 1.897, "B–N": 1.617}, "gas": {"B–Cl": 1.874, "B–N": 1.641}}, "crystal": {"density_g_per_cm3": 1.186, "short_contacts_between_molecules_Å": {"B···H": 2.88, "H···H": 2.26, "C···H": 2.84}, "lowest_optical_modes_at_Γ_cm-1": "53 55 60 74 74 76 87 102 103 117 120 124", "space_group": "P2_1", "hall_symbol": "P 2yb", "cell_Å_and_degrees": [6.094, 10.599, 7.042, 90.0, 113.058, 90.0], "fractional_sites": "Cl 0.4925 0.8800 0.8382; N 0.7497 0.0861 0.7534; C 0.6010 0.0128 0.3770; C 0.9463 0.2775 0.6616; C 0.9832 0.1551 0.1279; C 0.7919 0.0045 0.5940; C 0.7315 0.2239 0.6934; C 0.9614 0.0634 0.9556; B 0.5004 0.0532 0.7733; H 0.3398 0.0744 0.6082; H 0.4866 0.1161 0.9115; H 0.6540 0.9532 0.2739; H 0.5762 0.1093 0.3143; H 0.4283 0.9782 0.3704; H 0.1133 0.2691 0.7995; H 0.9124 0.3784 0.6242; H 0.9725 0.2334 0.5306; H 0.0438 0.2489 0.1021; H 0.1186 0.1188 0.2730; H 0.8148 0.1657 0.1486; H 0.9679 0.0308 0.5963; H 0.8063 0.9073 0.6526; H 0.6982 0.2751 0.8155; H 0.5697 0.2337 0.5516; H 0.9387 0.9662 0.9997; H 0.1238 0.0657 0.9224"}, "gas": {"C6H17BClN": {"search": "The learned potential OrbMol-v2 relaxed 32 shaken starts, with any groups turned, and no other isomer tried. DFT relaxed the shape that it has in the crystal's start, and the potential's lowest. They ended within 0.3 kJ/mol.", "dipole_D": 6.2, "symmetry_within_0.3_Å": {"symmetry_number": 1}, "lowest_modes_cm-1": "34 95 110 132 156 220 226 252 292 302 344 345", "structure_Å": "Cl -1.769 -0.464 -1.654; N 0.286 0.105 0.254; C 2.117 -0.812 -1.303; C 2.133 0.776 1.903; C -1.435 0.614 2.098; C 1.060 -1.094 -0.249; C 1.207 1.181 0.765; C -0.612 -0.423 1.352; B -0.585 0.806 -0.949; H 0.205 1.163 -1.791; H -1.193 1.724 -0.453; H 2.563 -1.773 -1.597; H 2.932 -0.174 -0.931; H 1.684 -0.347 -2.196; H 2.746 1.647 2.177; H 2.822 -0.032 1.619; H 1.585 0.464 2.804; H -0.815 1.330 2.657; H -2.062 0.083 2.830; H -2.095 1.170 1.421; H 1.514 -1.582 0.630; H 0.297 -1.774 -0.655; H 0.560 2.017 1.063; H 1.780 1.528 -0.105; H -1.278 -1.141 0.853; H 0.025 -0.985 2.054"}}}, "run_times": ["r²SCAN single point on a molecule, to choose its spin, in VASP (26 atoms): 47 s on 16 vCPUs (Intel Xeon).", "rev-vdW-DF2 relaxation of a crystal and its cell in VASP (52 atoms): 113 s on 16 vCPUs (AMD EPYC).", "rev-vdW-DF2 force constants of a crystal by finite differences in VASP (156 atoms): 5,231 s on 16 vCPUs (AMD EPYC).", "phonons and free energies from the force constants, in Phonopy (52 atoms): 3 s on 4 vCPUs (AMD EPYC).", "single points on a crystal, up to r²SCAN+rVV10, in VASP (52 atoms): 196 s on 16 vCPUs (AMD EPYC).", "single points on a crystal, up to PBE0, in VASP (52 atoms): 857 s on 16 vCPUs (AMD EPYC).", "rev-vdW-DF2 single point on a molecule in its crystal's shape, in VASP (26 atoms): 66 s on 16 vCPUs (AMD EPYC).", "a search of a molecule's shapes, with the learned potential OrbMol-v2 (26 atoms): 52 s on 8 vCPUs (AMD EPYC).", "rev-vdW-DF2 relaxation of a molecule in VASP, 2 runs (26 atoms): 186 to 294 s each on 16 vCPUs (AMD EPYC, Intel Xeon).", "rev-vdW-DF2 force constants of a molecule by finite differences in VASP, 2 runs (26 atoms): 1,025 to 1,316 s each on 16 vCPUs (AMD EPYC, Intel Xeon).", "single points on a molecule, up to r²SCAN+rVV10, in VASP (26 atoms): 173 s on 16 vCPUs (AMD EPYC).", "single points on a molecule, up to PBE0, in VASP (26 atoms): 88 s on 16 vCPUs (AMD EPYC)."]}